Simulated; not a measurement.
{"formula": "Ba3SrBi2O9", "space_group": "P-3m1", "property": "Seebeck coefficient against doping and temperature", "of": {"carriers": "holes"}, "method": {"name": "Boltzmann equation at a constant relaxation time, on r²SCAN's bands with spin–orbit coupling", "program": "The DFT code and BoltzTraP2 26.3.1", "known_error": "In our tests on 18 doped crystals with gaps under 1 eV in r²SCAN, it missed 76 measured coefficients by 24 μV/K in the median, and nine in ten by under 100."}, "notes": ["BoltzTraP2 interpolated the bands from 126 k-points that symmetry leaves distinct, and misses further points near the edges by about 2 meV.", "Each mass is that of one parabolic band with as many holes and the same conductivity or Seebeck coefficient. Those are of the holes alone, and count the undoped crystal's own among them.", "The values without an axis are for grains of all orientations side by side.", "While one sign of carrier conducts, the coefficient depends on how the relaxation time changes with energy, and not on its length. The second set of values has scattering in proportion to the density of states, which in doped crystals missed measurements by more, nearly always falling short, and sometimes had the wrong sign.", "Doping only moves the Fermi level in the static crystal's bands, which is crude at 10²¹ per cm³. Phonon drag and polarons are left out, and whether the crystal can be so doped or so heated isn't calculated."], "caution": "Some of these results are doubtful; see the notes after them.", "structure": {"cell": {"a": 6.138, "c": 7.64}, "sites": [["Ba", "1a", 0, 0, 0], ["Ba", "2d", "1/3", "2/3", 0.3271], ["Sr", "1b", 0, 0, 0.5], ["Bi", "2d", "1/3", "2/3", 0.8348], ["O", "3e", 0.5, 0, 0], ["O", "6i", 0.1734, 0.8266, 0.6898]], "relaxed_in": "r²SCAN", "starting_structure": "a calculated one from the Alexandria database"}, "values": {"net_doping_per_cm3": [1e+18, 1e+19, 1e+20, 1e+21], "seebeck_coefficient_microvolt_per_K": {"300 K": [747, 549, 352, 165], "600 K": [418, 612, 420, 223], "900 K": [-269, 104, 445, 260]}, "seebeck_coefficient_with_scattering_by_density_of_states_microvolt_per_K": {"300 K": [664, 466, 277, 126], "600 K": [-618, 102, 371, 190], "900 K": [-329, -414, -171, 214]}, "seebeck_coefficient_by_axis_microvolt_per_K": {"a": {"300 K": [750, 551, 355, 166], "600 K": [415, 614, 421, 225], "900 K": [-274, 98, 446, 262]}, "c": {"300 K": [742, 544, 348, 162], "600 K": [425, 607, 415, 218], "900 K": [-256, 119, 442, 257]}}, "conductivity_over_relaxation_time_1e18_per_ohm_m_s": {"300 K": [0.011, 0.11, 1.1, 10], "600 K": [0.013, 0.093, 0.92, 8.8], "900 K": [0.26, 0.16, 0.79, 7.5]}, "conductivity_over_relaxation_time_by_axis_1e18_per_ohm_m_s": {"a": {"300 K": [0.012, 0.12, 1.2, 11], "600 K": [0.014, 0.1, 1.0, 9.7], "900 K": [0.29, 0.18, 0.86, 8.3]}, "c": {"300 K": [0.0092, 0.092, 0.92, 8.7], "600 K": [0.011, 0.076, 0.75, 7.2], "900 K": [0.2, 0.13, 0.63, 6.0]}}, "undoped_seebeck_coefficient_microvolt_per_K": {"600 K": -426, "900 K": -287}, "undoped_seebeck_coefficient_with_scattering_by_density_of_states_microvolt_per_K": {"600 K": -500, "900 K": -316}, "undoped_seebeck_coefficient_by_axis_microvolt_per_K": {"a": {"600 K": -429, "900 K": -291}, "c": {"600 K": -418, "900 K": -274}}, "undoped_conductivity_over_relaxation_time_1e18_per_ohm_m_s": {"600 K": 0.02, "900 K": 0.3}, "undoped_conductivity_over_relaxation_time_by_axis_1e18_per_ohm_m_s": {"a": {"600 K": 0.022, "900 K": 0.33}, "c": {"600 K": 0.016, "900 K": 0.23}}, "undoped_carriers_of_each_sign_per_cm3": {"600 K": 1.9e+17, "900 K": 3e+18}, "fermi_level_below_the_valence_band_top_eV": {"300 K": [-0.15, -0.09, -0.03, 0.05], "600 K": [-0.36, -0.25, -0.13, 0.0], "900 K": [-0.5, -0.42, -0.24, -0.05]}, "conductivity_mass_in_electron_masses": {"300 K": [2.6, 2.6, 2.6, 2.7], "600 K": [3.1, 3.1, 3.1, 3.2], "900 K": [3.6, 3.6, 3.6, 3.8]}, "seebeck_mass_in_electron_masses": {"300 K": [7.1, 7.1, 7.2, 7.0], "600 K": [6.1, 6.1, 6.1, 5.8], "900 K": [5.5, 5.5, 5.4, 5.3]}, "highest_power_factor_over_relaxation_time_1e10_W_per_m_K2_s": {"300 K": 29, "600 K": 44, "900 K": 51}, "doping_at_that_power_factor_per_cm3": {"300 K": 1e+21, "600 K": 1e+21, "900 K": 1e+21}, "seebeck_coefficient_at_that_power_factor_microvolt_per_K": {"300 K": 165, "600 K": 223, "900 K": 260}, "gap_of_these_bands_eV": 0.66}, "ground_state": {"method": "r²SCAN", "program": "dft", "energy_above_hull_meV_per_atom": 13, "magnetic_order": "none"}, "notes_on_the_results": {"notes": ["The undoped crystal's own electrons and holes change the coefficient by 10 μV/K or more up to 10¹⁸ per cm³ at 600 K and up to 10²⁰ at 900 K, and the second set's often at heavier doping and lower temperature too. Those values, of which some even have their sign reversed, hang on the gap, and on giving electrons and holes the same relaxation time. r²SCAN usually makes a gap too narrow.", "The bands have a gap of 0.66 eV, against a gap of 0.67 eV without spin–orbit coupling.", "Within 0.3 eV of their top, the valence bands have maxima at A (one valley, shared by 2 bands), at A (one valley, 0.03 eV lower), at a point near k = (0, 0, 0.19) (2 valleys, 0.24 eV lower) and at a point near k = (0, 0, 0.17) (2 valleys, 0.28 eV lower). Here k is in the reciprocal axes of the conventional cell. Valleys with a barrier of under 15 meV between them count as one.", "The undoped values hang on the gap, and the coefficient above all on the assumption that electrons and holes have the same relaxation time. At 300 K the gap is too wide for the sums to give them.", "The highest power factor is sought among the dopings of 10¹⁷ to 10²¹ per cm³ that give the coefficient the carriers' own sign, and leave the Fermi level within 0.5 eV of the gap. At 300, 600 and 900 K it is still rising at one of those limits.", "The remaining notes are on the crystal's structure and ground state.", "The crystal lies 13 meV per atom above another structure of this formula, one from our own calculations in space group C2.", "At its size, the gap in r²SCAN is typically 20 to 40% too narrow, by our tests, and can be under half the real one."]}, "run_times": {"this_property": ["r²SCAN+SOC single point with band energies, 3 runs (15 atoms, 100 k-points): from 18 s (bands at 29 k-points) to 59 s (bands at 109 k-points) on 16 vCPUs (Intel Xeon), summing to 97 s.", "BoltzTraP2, band interpolation and Boltzmann transport (15 atoms, 15 bands, 126 irreducible k-points): 4 s on 4 vCPUs (AMD EPYC).", "BoltzTraP2, band interpolation and search for valleys (15 atoms, 15 bands, 126 irreducible k-points): 2 s on 4 vCPUs (AMD EPYC).", "Together these used 26 vCPU-minutes."]}}